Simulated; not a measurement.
{"formula": "Rb2NiO2", "space_group": "I4/mmm", "property": "infrared spectrum", "method": {"name": "r²SCAN+U (U = 2.4 eV on Ni), from the harmonic vibrations at Γ and the Born charges, with those charges from Berry phases, and with the electronic permittivity in HSE06", "program": "dft", "known_error": "In our tests of r²SCAN on 200 measured infrared and Raman lines of 41 crystals, half of the frequencies were within 1.6% and nine in ten within 7%, soft ones worst, but no intensity was compared with a measurement; none of those tests was on a magnet."}, "notes": ["In our tests HSE06's electronic permittivity was 5% below the measured one in MnO, and 7 to 25% below PBEsol+U's in four oxides.", "By symmetry, the optical modes are 2A1g + 2Eg, seen in Raman spectra alone; and 2A2u + 2Eu, seen in infrared spectra alone.", "Only a few kinds of bond are examined in naming a mode's motion, so it may also stretch others.", "The magnetic order has less symmetry than the atoms, and the modes are averaged over its domains, so any splitting that it causes is left out.", "The lines are at their harmonic, transverse frequencies. Stability away from Γ wasn't calculated. Intensities are areas, averaged over directions and for a mole of the formula as it's written. A relative one has the largest as 100, and is null where symmetry forbids the line. Brackets give the direction of the field that is absorbed. Only the main shares of the kinetic energy are given.", "The remaining notes are on the crystal's structure and ground state.", "In our tests on oxides, the gap in r²SCAN with a U missed measured ones by 0.5 eV on average, and was about as often too wide as too narrow.", "r²SCAN+U can choose the wrong magnetic order, or give one to a crystal that really has none."], "caution": "The crystal's structure or ground state is in some doubt; see the notes after the results.", "structure": {"cell": {"a": 4.142, "c": 13.169}, "sites": [["Rb", "4e", 0, 0, 0.3458], ["Ni", "2a", 0, 0, 0], ["O", "4e", 0, 0, 0.1287]], "relaxed_in": "r²SCAN+U (U = 2.4 eV on Ni)", "starting_structure": "a measured one from the Crystallography Open Database"}, "values": {"infrared_active_lines": 4, "strongest_line_cm-1": 834, "its_intensity_km_per_mol": 719, "total_intensity_km_per_mol": 1179, "highest_polar_longitudinal_frequency_cm-1": 893, "lines": [{"frequency_cm-1": 60, "symmetry": "Eg", "relative_intensity": null, "raman_active": true, "kinetic_energy": "Rb 84%, O 16%"}, {"frequency_cm-1": 99, "symmetry": "A1g", "relative_intensity": null, "raman_active": true, "kinetic_energy": "Rb 100%"}, {"frequency_cm-1": 114, "symmetry": "Eu (⊥ c)", "relative_intensity": 22, "raman_active": false, "kinetic_energy": "Ni 52%, Rb 34%", "motion": "shifts NiO₂ groups"}, {"frequency_cm-1": 121, "symmetry": "A2u (∥ c)", "relative_intensity": 14, "raman_active": false, "kinetic_energy": "Ni 42%, Rb 35%, O 23%", "motion": "shifts NiO₂ groups"}, {"frequency_cm-1": 143, "symmetry": "Eg", "relative_intensity": null, "raman_active": true, "kinetic_energy": "O 84%, Rb 16%", "motion": "turns NiO₂ groups"}, {"frequency_cm-1": 223, "symmetry": "Eu (⊥ c)", "relative_intensity": 28, "raman_active": false, "kinetic_energy": "O 73%, Ni 26%", "motion": "bends NiO₂ groups"}, {"frequency_cm-1": 733, "symmetry": "A1g", "relative_intensity": null, "raman_active": true, "kinetic_energy": "O 100%", "motion": "stretches Ni–O symmetrically"}, {"frequency_cm-1": 834, "symmetry": "A2u (∥ c)", "relative_intensity": 100, "raman_active": false, "kinetic_energy": "O 65%, Ni 35%", "motion": "stretches Ni–O antisymmetrically"}]}, "ground_state": {"method": "r²SCAN+U", "program": "dft", "energy_above_hull_meV_per_atom": 0, "magnetic_order": "antiferromagnetic"}, "notes_on_the_results": {"notes": ["The Born charges, as means over directions and each element's atoms, are 1.24 for Rb, 0.57 for Ni and −1.52 for O. A line's dipole needn't follow from the mean Born charges, since their principal values run from −0.30 to 2.30 for Ni and from −2.39 to −1.08 for O.", "The remaining notes are on the crystal's structure and ground state.", "Learned potentials relaxed some other structures of this formula and put them higher, and DFT didn't calculate them, so one may still be lower.", "The lowest calculated mixture of competing phases rests on the fitted energy of Ni, with which that metal's compounds are usually off by 0.1 eV for each of its atoms, and seldom by over 0.3. Alloys and other metal-rich compounds of Ni are left out in r²SCAN+U, and one of them might lower the mixture."]}, "run_times": {"this_property": ["r²SCAN+U finite-difference Γ-point phonons with their ground state (10 atoms, 64 k-points, spin-polarised): 62 s on 16 vCPUs (AMD EPYC).", "r²SCAN+U single point with Berry-phase polarisation, 7 runs (10 atoms, 5×5×5 k-mesh, spin-polarised): 15 to 35 s each on 4 vCPUs (AMD EPYC), summing to 3.3 min.", "r²SCAN+U single point with Berry-phase polarisation, 2 runs (10 atoms, 5×5×5 k-mesh, spin-polarised): 20 to 23 s each on 16 vCPUs (AMD EPYC).", "HSE06 single point (10 atoms, 3×3×3 k-mesh, spin-polarised): 15 s on 16 vCPUs (AMD EPYC).", "HSE06 DFPT permittivity and Born charges with their ground state (10 atoms, 3×3×3 k-mesh, further k-points of its own for the field's response, spin-polarised): 85 s on 32 vCPUs (AMD EPYC).", "Together these used 91 vCPU-minutes."]}}